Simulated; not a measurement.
{"formula": "PdPt2Au", "space_group": "R-3m", "property": "electric field gradients and quadrupole couplings", "method": {"name": "r²SCAN", "program": "our DFT code", "known_error": "These runs use our DFT code's usual PAW data, as the ground state did."}, "notes": ["The gradients are for atoms at rest. Vzz is the tensor's principal value of largest size. A coupling is the size of eQVzz/h, for the isotope's tabulated quadrupole moment Q (Stone, IAEA, INDC(NDS)-0833, 2021).", "Spin–orbit coupling is left out, which can move the gradients at and beside Pt and Au. In our tests it moved some heavy elements' by next to nothing, and Bi's in Bi₂Se₃ by over half.", "We haven't compared a gradient at Pt with measurement, so the known error doesn't cover it.", "The gradients are those of the magnetic state, whose order, uneven filling of the orbitals or slight distortion can give a site a gradient or an asymmetry that the structure's symmetry forbids. Where it makes a site's atoms differ, the largest is given. An NQR line leaves out the hyperfine field of that order, which would split it."], "caution": "Some of these results are doubtful; see the notes after them.", "structure": {"cell": {"a": 2.792, "c": 27.94}, "sites": [["Pd", "3a", 0, 0, 0], ["Pt", "6c", 0, 0, 0.2523], ["Au", "3b", 0, 0, 0.5]], "relaxed_in": "r²SCAN", "starting_structure": "a calculated one from the Alexandria database"}, "values": {"sites": {"Pd": {"Vzz_1e21_V_per_m2": 0.32, "asymmetry": 0.0, "isotope": "105Pd", "quadrupole_coupling_size_MHz": 5.08, "highest_NQR_line_MHz": 1.53}, "Pt": {"Vzz_1e21_V_per_m2": -5.34, "asymmetry": 0.0}, "Au": {"Vzz_1e21_V_per_m2": -0.15, "asymmetry": 0.0, "Vzz_axis": "along c", "isotope": "197Au", "quadrupole_coupling_size_MHz": 1.96, "highest_NQR_line_MHz": 0.978}}}, "ground_state": {"method": "r²SCAN", "program": "our DFT code", "energy_above_hull_meV_per_atom": 59, "magnetic_order": "ferromagnetic", "kind_of_order_is_decided_in_this_method": false}, "notes_on_the_results": {"notes": ["At Au, a coarser mesh of k-points changes the gradient by 6%.", "By Löwdin's projections in our DFT code, Au's d orbitals hold 9.73 electrons, and dxy + dx²−y² − (dxz + dyz)/2 − dz² is +0.02, with z along the axis of Vzz. These counts move charge from anions to cations, so they compare only between sites with like neighbours, and to about 0.03 electron. A positive imbalance makes Vzz more positive, but uneven p orbitals, which aren't counted, often outweigh it.", "The gradient at Pd and Pt is what is left of large parts that cancel. In our repeats of gradients over 0.3 × 10²¹ V/m² that passed our other checks, our DFT code's and VASP's sizes differed by over a quarter at 3 of 36 sites of Pd.", "The gradient at Au is less sure than the known error says. Those of linear gold(I) were 11 to 38% too small, and those of square-planar gold(III) up to 1.9 mm/s off, most of all where the measured one is near zero.", "At Pd and Pt, a coarser mesh of k-points may change the gradient by up to a quarter, or by 0.04 × 10²¹ V/m² where it is small.", "The remaining notes are on the crystal's structure and ground state.", "The magnetic order is undecided, since the lowest states are too close to rank with confidence. DFT often gives a metal weak moments that the real one lacks, so this one's may not be real.", "Spin–orbit coupling takes the ground state's largest spin moment from 0.41 to 0.21 μB."]}, "run_times": {"this_property": ["Our DFT code, r²SCAN single point with electric field gradients (4 atoms, 16,000 k-points, spin-polarised): 52 s on 16 vCPUs (Intel Xeon).", "Our DFT code, r²SCAN single point with electric field gradients on a coarser k-mesh as a check (4 atoms, 6,912 k-points, spin-polarised): 88 s on 16 vCPUs (Intel Xeon).", "Our DFT code, r²SCAN single point (4 atoms, 3,456 k-points, spin-polarised): 27 s on 16 vCPUs (Intel Xeon).", "Together these used 45 vCPU-minutes."]}}